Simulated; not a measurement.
{"formula": "Eu4As2O", "space_group": "I4/mmm", "property": "surface energy and work function", "of": {"face": "(0 0 1)", "termination": "Eu, with As at 0.59 Å beneath it as cut"}, "method": {"name": "r²SCAN+rVV10 on a slab", "program": "dft", "known_error": "In our r²SCAN tests on four faces of Fe and Ni, work functions were 0.25 to 1.0 eV too low, and Fe's mean surface energy matched measurement; other magnets' are untested."}, "notes": ["The slab was started in the crystal's magnetic order, and no other was tried at the face.", "The surface stress is rough: in our test on one face of a metal, it went from 0.8 to 1.9 N/m with the mesh and the thickness.", "The moments are sizes, for each element's outermost atoms, however deep those lie. Each is within a sphere whose radius is about 0.4 of its atom's shortest bond, so a change in that bond at the face changes the value by that alone.", "The cut breaks 9.0 Eu–As (3.04 Å) bonds per nm², for the two new faces together.", "The slab is bare and stoichiometric. A learned potential (PET-OMat) chose its cut and starting positions, from which r²SCAN+rVV10 relaxed it. A reconstruction may have been missed, and no other thickness was tried.", "The remaining notes are on the crystal's structure and ground state.", "r²SCAN can make the volume of a compound of divalent Eu 5% too small."], "caution": "The crystal's structure or ground state is in some doubt; see the notes after the results.", "values": {"surface_energy_J_per_m2": 0.72, "work_function_eV": 2.09, "tensile_surface_stress_averaged_over_directions_N_per_m": 0.9, "outer_atoms_move_out_from_slab_middle_A": {"Eu": -0.04}, "moment_within_spheres_of_topmost_atoms_μB": {"Eu": 6.75}, "their_moment_within_spheres_in_the_crystal_μB": {"Eu": 6.81}}, "structure": {"cell": {"a": 4.71, "c": 15.83}, "sites": [["Eu", "4c", 0, 0.5, 0], ["Eu", "4e", 0, 0, 0.1725], ["As", "4e", 0, 0, 0.3647], ["O", "2a", 0, 0, 0]], "relaxed_in": "r²SCAN+rVV10", "starting_structure": "a measured one from the Crystallography Open Database", "slab": {"atoms": 14, "thickness_A": 15.8, "surface_cell": {"a": 4.71, "b": 4.71, "gamma": 90.0}}}, "ground_state": {"method": "r²SCAN+rVV10", "program": "dft", "energy_above_hull_meV_per_atom": 3, "magnetic_order": "ferromagnetic"}, "notes_on_the_results": {"notes": ["The remaining notes are on the crystal's structure and ground state.", "Its volume ends 6% smaller than in the measured structure from which it began, which is beyond the usual error.", "r²SCAN puts europium's filled 4f states too high, which often closes a gap, and then makes its magnetic order unreliable. In that functional the crystal's electrons nearly fill whole bands, so the real one may well be a semiconductor.", "r²SCAN+rVV10 can choose the wrong magnetic order in a metal."]}, "run_times": {"this_property": ["The learned potential PET-OMat, first guess at the structure, which DFT may not use (7 atoms): 7 s on 4 vCPUs (Intel Xeon).", "The learned potential PET-OMat, screening and relaxations of candidate slabs, 3 runs (at most 96 atoms): from 29 s (1 face) to 2.2 min (14 faces) on 16 vCPUs, summing to 3.5 min.", "r²SCAN+rVV10 relaxation in a fixed cell, 4 runs (spin-polarised, cell with vacuum, 5 steps): from 39 s (14 atoms, 64 k-points) to 6.3 min (42 atoms, 24 k-points) on 16 vCPUs, summing to 15 min.", "r²SCAN+rVV10 single point, 8 runs (spin-polarised): from 40 s (7 atoms, 1,296 k-points) to 7.8 min (42 atoms, 48 k-points, cell with vacuum) on 16 vCPUs, summing to 24 min.", "Together these used 11 vCPU-hours.", "These runs were for 4 cuts of its faces together."]}}